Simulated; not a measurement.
{"material": "amorphous Al₆₂Hf₃₈ oxide", "nominal_atomic_percent": {"Al": 23.05, "Hf": 14.13, "O": 62.83}, "how_its_cells_were_made": "The learned potential PET-MAD-S 1.6 cooled 6 melts of about 100 atoms (starting temperature 3900 to 4100 K) at 85 to 91 K/ps, with its pressure corrected to DFT's, to 45% of their starting temperature, and then to 300 K in a few ps. VASP, in r²SCAN+rVV10 without spin, then relaxed each glass's atoms and volume at 0 K. Springs kept the hot anions from pairing. So fast a quench leaves more disorder than a real glass has, and the composition may really crystallise or unmix.", "cell": "Number 1 of 6. One cell's values scatter about the glass's.", "atoms_in_the_cell": {"Al": 22, "Hf": 14, "O": 61}, "structure": {"method": "A learned potential's quench, last relaxed in r²SCAN+rVV10 by our DFT code.", "cubic_cell_side_angstrom": 10.352, "positions_angstrom": {"Al": [[3.4, 0.29, 6.77], [8.19, 7.2, 9.99], [7.02, 4.81, 0.43], [4.03, 2.94, 5.61], [8.32, 8.96, 2.04], [3.65, 7.18, 2.14], [3.16, 5.87, 6.74], [8.91, 5.28, 7.58], [1.27, 1.76, 5.16], [9.16, 3.7, 4.84], [1.67, 5.18, 2.08], [9.8, 3.49, 1.83], [3.0, 5.88, 9.59], [5.43, 3.36, 8.8], [0.56, 6.54, 5.23], [9.61, 9.44, 4.42], [6.08, 3.54, 3.1], [8.0, 1.49, 3.44], [0.59, 6.82, 8.38], [4.01, 4.39, 1.09], [2.43, 2.21, 2.67], [0.8, 7.72, 1.12]], "Hf": [[8.38, 6.17, 3.09], [6.38, 0.02, 9.92], [5.85, 7.21, 8.1], [8.64, 2.31, 9.09], [9.25, 9.6, 7.81], [2.29, 9.18, 4.05], [3.16, 1.34, 10.25], [6.47, 4.89, 5.75], [5.39, 7.99, 5.02], [6.66, 0.48, 6.13], [3.36, 8.72, 9.67], [0.09, 0.52, 0.38], [1.36, 3.39, 7.59], [5.18, 0.02, 2.64]], "O": [[9.83, 5.4, 4.32], [3.3, 0.43, 3.21], [10.23, 6.15, 6.8], [8.21, 0.77, 0.12], [3.72, 7.04, 8.27], [9.92, 8.99, 1.04], [1.11, 3.62, 2.5], [4.41, 8.32, 3.24], [8.87, 0.06, 3.01], [7.35, 6.17, 7.24], [6.15, 9.82, 4.36], [9.83, 2.55, 0.38], [3.45, 9.22, 5.68], [2.33, 4.86, 0.5], [1.57, 1.29, 1.46], [0.21, 2.99, 5.74], [0.43, 8.5, 7.82], [2.29, 6.5, 5.37], [3.62, 10.31, 8.44], [6.72, 6.24, 9.77], [7.63, 1.81, 5.12], [8.27, 4.16, 6.31], [3.04, 4.06, 6.56], [4.36, 10.12, 0.72], [2.06, 1.43, 6.69], [0.3, 6.28, 1.97], [3.36, 5.52, 2.6], [2.67, 2.54, 4.39], [7.48, 4.34, 3.91], [6.65, 6.62, 4.33], [6.14, 8.76, 6.72], [7.1, 3.59, 9.5], [8.71, 9.82, 5.92], [1.6, 7.33, 9.89], [0.81, 0.27, 4.38], [4.44, 4.58, 9.63], [1.87, 5.46, 8.17], [3.73, 2.68, 1.54], [5.17, 1.77, 9.58], [5.45, 8.73, 9.3], [8.03, 7.28, 1.37], [4.73, 1.3, 6.11], [5.55, 3.64, 7.09], [8.47, 4.67, 1.47], [0.56, 8.22, 4.66], [10.09, 0.85, 8.66], [7.97, 8.69, 9.08], [5.09, 3.79, 4.5], [8.68, 8.09, 3.59], [2.18, 2.56, 9.12], [3.99, 7.05, 0.46], [4.91, 6.33, 6.28], [9.24, 2.7, 3.29], [9.42, 6.28, 9.16], [6.71, 9.59, 1.5], [6.37, 1.81, 2.72], [7.37, 0.86, 8.03], [5.75, 4.49, 1.64], [9.81, 3.78, 8.29], [1.82, 10.0, 10.08], [2.15, 8.18, 2.19]]}}, "density": {"method": "The volume that VASP's r²SCAN+rVV10 gave after the learned potential's quench.", "known_error": "It was 4% from the measured density (root mean square) in 45 oxide glasses and dense films.", "g_per_cm3": 6.09}, "thermal_conductivity": {"method": "Calculated by the harmonic theory of Allen and Feldman, in r²SCAN+rVV10 without spin, by our plane-wave PAW DFT code. That relaxed the cell's atoms again at its volume, to 0.003 eV/Å, and found its force constants by perturbation theory, at 500 eV and Γ. They were interpolated to 4×4×4 wavevectors, with the long-ranged forces of the Born charges. A mode's diffusivity sums its couplings to the others by the heat flux, and we gave that sum's delta function a Gaussian's standard deviation of 1.4 meV, which is four spacings of the lower half of the modes. The modes have Bose–Einstein statistics, and the structure is frozen at every temperature. Anharmonicity, the long free paths of sound waves, any electrons' heat and a film's interfaces are left out.", "known_error": "It usually reads low, and it failed its check on films. For about 55 bulk oxide glasses at room temperature, it gave a median 0.8 of the measured value, and 0.65 to 1.1 for eight in ten. About a quarter of those were measured as diffusivities, which we multiplied by our own heat capacities. For 19 oxide and nitride films the median was 0.8 too, but that range was 0.5 to 1.6, and it predicted the changes between one laboratory's films no better than assuming none. In–Zn and In–Ga–Zn oxides read 0.45 to 0.75, and no oxide of Hf or Zr could be checked. Other temperatures are nearly unchecked, and the cold values can be much lower still, as Si₃N₄'s was at 100 K.", "at_300_k_w_per_m_k": 0.965, "along_x_y_and_z_at_300_k_w_per_m_k": [0.96, 0.967, 0.968], "by_temperature_w_per_m_k": {"100 K": 0.379, "150 K": 0.585, "200 K": 0.749, "250 K": 0.873, "300 K": 0.965, "400 K": 1.08, "500 K": 1.15, "600 K": 1.2}}, "dielectric_response": {"method": "Perturbation theory in r²SCAN+rVV10 by our DFT code, on a shifted 2×2×2 mesh, with the ions' part from the harmonic modes at Γ. One soft mode can dominate that part in a cell.", "known_error": "These weren't themselves checked against measurements. In 356 oxide cells both constants were a median 2% above those of a method in VASP, whose static constant erred by about 25% against measured oxides. That one was 1.6 to 1.8 times too high for five of nine films with much La or Zr, and only 0.4 to 0.6 of the four highest measured constants, those of Nb₂O₅, SrTa₂O₆, LaLuO₃ and a bismuth borate.", "electronic_dielectric_constant": 3.49, "static_dielectric_constant": 11.9, "mean_born_charges_e": {"Al": 2.9, "Hf": 4.67, "O": -2.12}}, "run_times": ["r²SCAN+rVV10 relaxation, perturbation theory with a field and Allen–Feldman sums in our DFT code (97 atoms): 466 s on 16 vCPUs (AMD EPYC)."]}